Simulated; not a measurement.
{"formula": "Mn2Sc2O7", "space_group": "Fd-3m", "property": "infrared spectrum", "method": {"name": "PBEsol+U (U = 3.9 eV on Mn), from the harmonic vibrations at Γ and the Born charges", "program": "dft", "known_error": "In our tests of r²SCAN on 200 measured infrared and Raman lines of 41 crystals, half of the frequencies were within 1.6% and nine in ten within 7%, soft ones worst, but no intensity was compared with a measurement; none of those tests was in PBEsol+U."}, "notes": ["By symmetry, the optical modes are A1g + Eg + 4T2g, seen in Raman spectra alone; 7T1u, seen in infrared spectra alone; and 3A2u + 3Eu + 2T1g + 4T2u, seen in neither.", "The lines are at their harmonic, transverse frequencies. Stability away from Γ wasn't calculated. Only some are described one by one, mostly the strongest. Intensities are areas, averaged over directions and for a mole of the formula as it's written. A relative one has the largest as 100, and is null where symmetry forbids the line. Only the main shares of the kinetic energy are given. A line with no motion named may still stretch bonds.", "The remaining notes are on the crystal's structure and ground state.", "In our tests on oxides, the gap in r²SCAN with a U missed measured ones by 0.5 eV on average, and was about as often too wide as too narrow.", "r²SCAN+U can choose the wrong magnetic order, or give one to a crystal that really has none."], "caution": "Some of these results are doubtful; see the notes after them.", "structure": {"origin_choice": 2, "cell": {"a": 9.59}, "sites": [["Mn", "16c", 0, 0, 0], ["Sc", "16d", 0.5, 0.5, 0.5], ["O", "8b", 0.375, 0.375, 0.375], ["O", "48f", 0.3351, 0.125, 0.125]], "relaxed_in": "r²SCAN+U (U = 1.7 eV on Mn)", "starting_structure": "a calculated one from the Materials Project"}, "values": {"infrared_active_lines": 7, "strongest_line_cm-1": 613, "its_intensity_km_per_mol": 4052, "total_intensity_km_per_mol": 12442, "highest_polar_longitudinal_frequency_cm-1": 727, "lines": [{"frequency_cm-1": 66, "symmetry": "T2u", "relative_intensity": null, "raman_active": false, "kinetic_energy": "Sc 100%"}, {"frequency_cm-1": 150, "symmetry": "T1u", "relative_intensity": 41, "raman_active": false, "kinetic_energy": "Sc 62%, Mn 23%"}, {"frequency_cm-1": 236, "symmetry": "T1u", "relative_intensity": 2, "raman_active": false, "kinetic_energy": "Sc 82%"}, {"frequency_cm-1": 284, "symmetry": "T1u", "relative_intensity": 8, "raman_active": false, "kinetic_energy": "O 75%, Mn 25%"}, {"frequency_cm-1": 333, "symmetry": "T1u", "relative_intensity": 9, "raman_active": false, "kinetic_energy": "O 51%, Mn 41%"}, {"frequency_cm-1": 420, "symmetry": "T1u", "relative_intensity": 83, "raman_active": false, "kinetic_energy": "O 68%, Sc 17%, Mn 15%"}, {"frequency_cm-1": 523, "symmetry": "T1u", "relative_intensity": 64, "raman_active": false, "kinetic_energy": "O 59%, Mn 39%", "motion": "stretches Mn–O"}, {"frequency_cm-1": 613, "symmetry": "T1u", "relative_intensity": 100, "raman_active": false, "kinetic_energy": "O 85%", "motion": "stretches Mn–O"}, {"frequency_cm-1": 747, "symmetry": "T2g", "relative_intensity": null, "raman_active": true, "kinetic_energy": "O 100%", "motion": "stretches Mn–O"}], "all_absorbing_lines_cm-1": [150, 236, 284, 333, 420, 523, 613], "their_relative_intensities": [41, 2, 8, 9, 83, 64, 100]}, "ground_state": {"method": "r²SCAN+U", "program": "dft", "energy_above_hull_meV_per_atom": 0, "magnetic_order": "ferromagnetic"}, "notes_on_the_results": {"notes": ["Perturbation theory here doesn't take r²SCAN+U with spin, so the crystal was relaxed again in PBEsol+U, with a U of 3.9 eV on Mn. These results are for that crystal, and the structure that is given is the one from which it began. The new cell is 0.6% smaller, and its gap on the k-mesh is 1.32 eV.", "The second strongest line, at 420 cm⁻¹, is 83% as strong as the strongest, so a small error could make them change places.", "The Born charges, as means over directions and each element's atoms, are 4.32 for Mn, 3.98 for Sc and −2.37 for O. A flat surface's strongest phonon polariton, at which the permittivity is −1, lies at 712 cm⁻¹."]}, "run_times": {"this_property": ["PBEsol+U single point, 2 runs (22 atoms, spin-polarised): 8 s (4×4×4 k-mesh) and 13 s (6×6×6 k-mesh) on 4 vCPUs (AMD EPYC).", "PBEsol+U relaxation (22 atoms, 4×4×4 k-mesh, spin-polarised, 5 steps): 91 s on 4 vCPUs (Intel Xeon).", "PBEsol+U single point with band energies, 2 runs (22 atoms, 6×6×6 k-mesh, spin-polarised): 14 s (bands at 5 k-points) and 51 s (bands at 20 k-points) on 4 vCPUs.", "PBEsol+U DFPT Γ-point phonons, permittivity and Born charges with their ground state (22 atoms, 5×5×5 k-mesh, 6×6×6 k-mesh for the field's response in a reduced basis, spin-polarised): 11 min on 16 vCPUs (Intel Xeon).", "Together these used 3.3 vCPU-hours."]}}